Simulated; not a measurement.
{"formula": "La2YPd4Sn3", "space_group": "P-4m2", "property": "orbital make-up of the electronic states", "method": {"name": "r²SCAN, with Löwdin's projections of the states", "program": "our DFT code", "known_error": "In our tests on 61 crystals, our DFT code and VASP agreed within 0.05 eV on a centre and 1 point on a share nine times in ten, but another choice of orbitals often changes a share by 10 to 60% of itself, and typically moves a centre by 0.1 eV, or by 0.3 for an early metal's d and 0.7 for a metal's p."}, "notes": ["Our DFT code projects the states on free atoms' orbitals, made orthogonal by Löwdin's method, and our own script averages over energy, so counts and shares are approximate.", "A shell's centre is the mean energy of the middle 80% of its filled states, over all its element's atoms, and its marks are the means around their 10% and 90% points. Its count includes its share of the bonds, so a formally empty shell has one too.", "Energies are from the Fermi level, and states are counted down to −12 eV, or −17 for La 5d, Y 4d, Sn 5s and Sn 5p. A shell may have gaps between its marks, so its centre is a mean and needn't be a level. Weight in a distant band can pull a mark far out, and the centre too.", "Densities of states are of both spins, and are converged to about 5%, except beside narrow peaks and in dips. Those at the Fermi level are averaged over about 0.1 eV, so beside a steep edge they take in its tail.", "The rest of the states lies in shells that aren't named, such as most elements' outer s, or in no orbital, as between the atoms. Most metals' empty p shells aren't projected on, so their neighbours' counts and shares take in part of that weight.", "The d shells of La and Y are wide enough to take in part of the neighbours' states, so their weight in the filled states and at the Fermi level can be too high.", "The f shell of La is empty in the free atom, so its count is mixed in from other states, and its weight in the filled states and at the Fermi level depends much on the projection.", "These states are calculated without spin–orbit coupling, which would split Sn 5p."], "structure": {"cell": {"a": 4.617, "c": 11.074}, "sites": [["La", "2g", 0, 0.5, 0.277], ["Y", "1a", 0, 0, 0], ["Pd", "1c", 0.5, 0.5, 0.5], ["Pd", "1d", 0, 0, 0.5], ["Pd", "2g", 0, 0.5, 0.8576], ["Sn", "1b", 0.5, 0.5, 0], ["Sn", "2g", 0, 0.5, 0.6228]], "relaxed_in": "r²SCAN", "starting_structure": "a calculated one from the Alexandria database"}, "values": {"filled_shells": {"La 5d": {"electrons_per_atom": 2.0, "centre_eV": -1.99, "lower_mark_eV": -5.9, "upper_mark_eV": -0.2}, "La 4f": {"electrons_per_atom": 0.1, "centre_eV": -1.74, "lower_mark_eV": -4.2, "upper_mark_eV": -0.1}, "Y 4d": {"electrons_per_atom": 2.0, "centre_eV": -2.37, "lower_mark_eV": -5.5, "upper_mark_eV": -0.3}, "Pd 4d": {"electrons_per_atom": 9.3, "centre_eV": -3.31, "lower_mark_eV": -4.3, "upper_mark_eV": -2.1}, "Sn 5s": {"electrons_per_atom": 1.3, "centre_eV": -7.71, "lower_mark_eV": -8.6, "upper_mark_eV": -3.2}, "Sn 5p": {"electrons_per_atom": 2.9, "centre_eV": -2.58, "lower_mark_eV": -4.6, "upper_mark_eV": -0.4}}, "states_at_the_fermi_level_per_eV_per_atom": 0.73, "mean_states_per_eV_per_atom_in_ranges_from_the_fermi_level": {"−1.5 to 0 eV": 0.63, "−0.3 to 0 eV": 0.66, "0 to 0.3 eV": 0.57, "0 to 1.5 eV": 0.54}, "shares_at_the_fermi_level_percent": {"La 5d": 31, "Sn 5p": 28, "Pd 4d": 16, "Y 4d": 12, "La 4f": 3, "Sn 5s": 1, "the rest": 8}, "states_at_the_fermi_level_per_eV_per_atom_of_its_element": {"La 5d": 1.15, "La 4f": 0.1, "Y 4d": 0.85, "Pd 4d": 0.3, "Sn 5s": 0.029, "Sn 5p": 0.69}}, "ground_state": {"method": "r²SCAN", "program": "our DFT code", "energy_above_hull_meV_per_atom": 65, "magnetic_order": "none"}, "notes_on_the_results": {"notes": ["Within 1.5 eV of the Fermi level the density of states, per eV and atom and averaged over about 0.1 eV, is highest (1.20) at the upper end of that range. Within 1.5 eV of the Fermi level it is lowest (0.30) at +1.05 eV."]}, "run_times": {"this_property": ["Our DFT code, r²SCAN single point with density of states (10 atoms, 256 k-points, 1,176-point k-mesh for the density of states): 47 s on 16 vCPUs (AMD EPYC)."]}}